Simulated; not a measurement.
{"formula": "KPt(PO4)2", "space_group": "P-3", "property": "relaxed structure and formation energy", "method": {"name": "r²SCAN", "program": "our DFT code", "known_error": "On oxides and halides in our tests, it missed measured formation enthalpies by 0.07 eV per atom and volumes by 1% on average. Its competing phases and elements may have used any of our builds. Put on one zero, their energies agreed within 0.13 meV per atom in nine of ten, but about one magnetic run in fifty ended in another state."}, "notes": ["A learned potential took the relaxation's first steps, and DFT finished it. No distortion of lower symmetry was looked for, except any that an order of spins or orbitals brings, so the crystal may be unstable against one.", "The values with spin–orbit coupling rest on a further run, with no atom moved and the spins started along c. All the others leave it out. In our tests on six compounds, our DFT code and VASP differed by 0.01 eV per atom on average in the coupling's effect on the formation energy.", "The hull is built from a list of measured and predicted phases of these elements, in the same method. Most of those were relaxed by a learned potential and then loosely by DFT, which in a few left the potential's cell as it was.", "In our tests the cohesive energies of 22 transition metals missed by 0.4 eV per atom on average, and a compound carries its elements' errors in proportion.", "A label such as O1 counts that element's sites, in the structure's order.", "The formation energy is relative to bcc K, fcc Pt, black P (measured enthalpies usually start from red P or else from white P, which lies higher) and O₂ molecules.", "Our list of phases has no other structure of this formula, so none was compared.", "Without a U, r²SCAN can turn an insulating oxide or halide with moments into a metal.", "r²SCAN can give a metal moments that are too large, or that the real one lacks, and can choose the wrong order."], "caution": "Some of these results are doubtful; see the notes after them.", "values": {"formation_energy_eV_per_atom": -1.785, "energy_above_hull_meV_per_atom": 53, "cohesive_energy_eV_per_atom": 4.79, "band_gap_eV": 0.0, "states_at_fermi_level_per_eV_per_atom": null, "unenhanced_sommerfeld_coefficient_mJ_per_K2_per_mol_of_atoms": null, "density_g_per_cm3": 4.3, "volume_Å3_per_atom": 13.66, "magnetic_order": "ferromagnetic", "kind_of_order_is_decided_in_this_method": false, "net_moment_μB_per_formula_unit": 0.99, "formation_energy_with_spin_orbit_eV_per_atom": -1.798, "band_gap_with_spin_orbit_eV": 0.0, "states_at_fermi_level_with_spin_orbit_per_eV_per_atom": null, "dimensions_of_bonding": 3, "is_polar": false, "nearest_neighbours_Å": {"P–O": 1.49, "Pt–O": 1.96, "K–O": 2.92}, "neighbours": {"K": "12 O (6 at 2.92 and 6 at 3.43 Å)", "Pt": "6 O at 1.96 Å [PtO₆ octahedron]", "P": "4 O (1 at 1.49 and 3 at 1.56 Å)", "O1": "1 P at 1.49 Å and 3 K at 2.92 Å", "O2": "1 P at 1.56 Å, 1 Pt at 1.96 Å (P–O–Pt 132°) and 1 K at 3.43 Å"}, "shortest_distances_of_other_pairs_Å": {"K–P": 3.71}, "lowest_mixture_of_other_formulas": [{"formula": "KPO3", "space_group": "P2_1/c", "share_of_atoms": 0.417, "formation_energy_eV_per_atom": -2.45, "structure_is_from": "the Materials Project"}, {"formula": "PtP2O7", "space_group": "P2_1/c", "share_of_atoms": 0.417, "formation_energy_eV_per_atom": -1.771, "structure_is_from": "the Materials Project"}, {"formula": "PtO2", "space_group": "Pnnm", "share_of_atoms": 0.125, "formation_energy_eV_per_atom": -0.625, "structure_is_from": "the Materials Project"}, {"formula": "O2", "space_group": "C2/m", "share_of_atoms": 0.042, "formation_energy_eV_per_atom": -0.028, "structure_is_from": "the Materials Project"}], "energy_above_that_mixture_meV_per_atom": 53}, "structure": {"cell": {"a": 4.737, "c": 8.434}, "sites": [["K", "1a", 0, 0, 0], ["Pt", "1b", 0, 0, 0.5], ["P", "2d", "1/3", "2/3", 0.2972], ["O", "2d", "1/3", "2/3", 0.1204], ["O", "6g", 0.0343, 0.3482, 0.3607]], "relaxed_in": "r²SCAN", "before_relaxation": {"source": "a calculated one from the Alexandria database", "space_group": "P-3", "cell": {"a": 4.829, "c": 8.601}, "sites": [["K", "1a", 0, 0, 0], ["Pt", "1b", 0, 0, 0.5], ["P", "2d", "1/3", "2/3", 0.3005], ["O", "2d", "1/3", "2/3", 0.1253], ["O", "6g", 0.0384, 0.3494, 0.362]]}}, "notes_on_the_results": {"notes": ["Through its 6 O, Pt shares corners with 6 P. Through its 4 O, P shares corners with 3 Pt. That count leaves out K.", "The magnetic order is undecided, since the lowest states are too close to rank with confidence.", "The Pt ions lie on a symmetry axis and, by a rough count from the net moment, may have their d level partly filled. Uniform strains that split it led to no clearly lower state, but no run started from a Jahn–Teller distortion that alternates from ion to ion. So r²SCAN could have missed a gap that needs such a distortion, or an order of the orbitals or charges.", "Its Fermi level lies about 0.3 eV below a gap of about 2.5 eV, with 1 hole between them for every 12 atoms.", "Spin–orbit coupling takes its largest spin moment from 0.23 to 0.15 μB.", "No value is given for the states at the Fermi level or the Sommerfeld coefficient, since the states vary too steeply with energy there for an average to describe them."]}, "run_times": {"relaxation_and_ground_state": ["The learned potential PET-MAD, first guess at the structure, which DFT may not use (12 atoms): 14 s on 4 vCPUs (AMD EPYC).", "Our DFT code, r²SCAN single point, 5 runs (12 atoms): from 12 s (196 k-points, light settings) to 20 s (196 k-points, spin-polarised, light settings) on 4 vCPUs (Intel Xeon), summing to 80 s.", "Our DFT code, r²SCAN single point, 6 runs (spin-polarised): from 10 s (12 atoms, 150 k-points, light settings) to 21 s (24 atoms, 96 k-points, light settings) on 16 vCPUs (Intel Xeon), summing to 82 s.", "Our DFT code, r²SCAN relaxation, 3 runs (12 atoms, spin-polarised): from 15 s (594 k-points, 2 steps) to 22 s (256 k-points, 9 steps) on 16 vCPUs, summing to 59 s.", "Our DFT code, r²SCAN single point with band energies, 2 runs (12 atoms, 600 k-points, spin-polarised): 7 s (bands at 42 k-points) and 46 s (bands at 266 k-points) on 16 vCPUs.", "Our DFT code, r²SCAN single point with density of states (12 atoms, 144 k-points, 1,152-point k-mesh for the density of states, spin-polarised): 20 s on 16 vCPUs (Intel Xeon).", "Our DFT code, r²SCAN+SOC single point with density of states (12 atoms, 144 k-points, 1,152-point k-mesh for the density of states): 36 s on 16 vCPUs (Intel Xeon).", "Together these used 73 vCPU-minutes."]}}